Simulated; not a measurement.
{"formula": "Zr2NiPd", "space_group": "Amm2", "property": "relaxed structure and formation energy", "method": {"name": "r²SCAN", "program": "dft", "known_error": "On alloys and other crystals with few anions or none in our tests, it missed measured formation enthalpies by 0.05 eV per atom and volumes by 1.5% on average. Its competing phases and elements may have used any of our builds. Put on one zero, their energies agreed within 0.13 meV per atom in nine of ten, but about one magnetic run in fifty ended in another state."}, "notes": ["A learned potential took the relaxation's first steps, and DFT finished it. No distortion of lower symmetry was looked for, except any that an order of spins or orbitals brings, so the crystal may be unstable against one.", "The hull is built from a list of measured and predicted phases of these elements, in the same method. Most of those were relaxed by a learned potential and then loosely by DFT, which in a few left the potential's cell as it was.", "In our tests the cohesive energies of 22 transition metals missed by 0.4 eV per atom on average, and a compound carries its elements' errors in proportion.", "The states at the Fermi level are averaged over about 0.1 eV.", "A label such as Zr1 counts that element's sites, in the structure's order.", "The formation energy is relative to ω-Zr (lower in r²SCAN than its usual form), ferromagnetic fcc Ni and fcc Pd (ferromagnetic in r²SCAN, unlike the real metal; the moments lower that metal by about 10 meV per Pd atom).", "Our list of phases has no other structure of this formula, so none was compared."], "values": {"formation_energy_eV_per_atom": -0.54, "energy_above_hull_meV_per_atom": 28, "cohesive_energy_eV_per_atom": 5.57, "band_gap_eV": 0.0, "states_at_fermi_level_per_eV_per_atom": 0.53, "unenhanced_sommerfeld_coefficient_mJ_per_K2_per_mol_of_atoms": 1.25, "density_g_per_cm3": 8.08, "volume_Å3_per_atom": 17.87, "magnetic_order": "none", "dimensions_of_bonding": 3, "is_polar": true, "nearest_neighbours_Å": {"Zr–Ni": 2.72, "Ni–Pd": 2.74}, "neighbours": {"Zr1": "3 Ni (1 at 2.73 and 2 at 2.91 Å), 4 Pd at 2.74 Å and 8 Zr (2 at 3.35, 4 at 3.49 and 2 at 3.56 Å)", "Zr2": "4 Ni at 2.72 Å, 3 Pd (2 at 2.82 and 1 at 2.84 Å) and 8 Zr (2 at 3.35, 4 at 3.49 and 2 at 3.56 Å)", "Ni": "7 Zr (4 at 2.72, 1 at 2.73 and 2 at 2.91 Å) and 2 Pd at 2.74 Å", "Pd": "2 Ni at 2.74 Å and 7 Zr (4 at 2.74, 2 at 2.82 and 1 at 2.84 Å)"}, "shortest_distances_of_other_pairs_Å": {"Ni–Ni": 3.35, "Pd–Pd": 3.35}, "lowest_mixture_of_other_formulas": [{"formula": "ZrNi", "space_group": "Cmcm", "share_of_atoms": 0.5, "formation_energy_eV_per_atom": -0.456, "structure_is_from": "the Materials Project"}, {"formula": "ZrPd", "space_group": "Cmcm", "share_of_atoms": 0.5, "formation_energy_eV_per_atom": -0.68, "structure_is_from": "the Materials Project"}], "energy_above_that_mixture_meV_per_atom": 28}, "structure": {"cell": {"a": 4.178, "b": 3.347, "c": 10.22}, "sites": [["Zr", "2a", 0, 0, 0], ["Zr", "2b", 0.5, 0, 0.2816], ["Ni", "2a", 0, 0, 0.7332], ["Pd", "2b", 0.5, 0, 0.5594]], "relaxed_in": "r²SCAN", "before_relaxation": {"source": "a calculated one from the Open Quantum Materials Database", "space_group": "Amm2", "cell": {"a": 4.207, "b": 3.382, "c": 10.247}, "sites": [["Zr", "2a", 0, 0, 0], ["Zr", "2b", 0.5, 0, 0.2848], ["Ni", "2a", 0, 0, 0.7341], ["Pd", "2b", 0.5, 0, 0.5619]]}}, "notes_on_the_results": {"notes": ["No lower state came from starting with parallel or opposed spins."]}, "run_times": {"relaxation_and_ground_state": ["The learned potential PET-OMat, first guess at the structure, which DFT may not use (4 atoms): 10 s on 4 vCPUs (AMD EPYC).", "r²SCAN single point, 10 runs: from 8 s (4 atoms, 480 k-points, light settings) to 42 s (8 atoms, 240 k-points, spin-polarised, light settings) on 4 vCPUs (AMD EPYC), summing to 3.8 min.", "r²SCAN relaxation (4 atoms, 540 k-points, 5 steps): 19 s on 4 vCPUs (AMD EPYC).", "r²SCAN relaxation (4 atoms, 3,000 k-points, 5 steps): 22 s on 16 vCPUs (AMD EPYC).", "r²SCAN single point with band energies (4 atoms, 576 k-points, bands at 490 k-points): 27 s on 4 vCPUs (AMD EPYC).", "Together these used 25 vCPU-minutes."]}}